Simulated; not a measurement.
{"film": "amorphous SiOCN with 11% H", "guest": "Re", "charge": "0", "method": "Plane-wave PAW DFT in our DFT code, at Γ, in fixed periodic cells with one added atom of the guest. Many starts were proposed by a learned potential, and r²SCAN found every structure here, with a cutoff of 330 eV, coarse grids and a held total spin. Energies are single points at those structures, with a free spin and the program's search for lower electronic states, in r²SCAN, r²SCAN+rVV10 and PBEsol at 570 eV, and in HSE06 and DD-PBE0 at 510 eV. (The cutoffs are smooth, and the program's warnings quote their upper ends, 10% higher.) Another method may prefer another site, spin or path than r²SCAN's. DD-PBE0 is PBE0 with 1/ε∞ of exact exchange, here 0.36. A full shell with a wide gap was tested for a magnetic state only in r²SCAN. There is no spin–orbit coupling, and no thermal or zero-point term. A cell's highest filled and lowest empty Kohn–Sham levels are given where they lie at the guest, shifted for its images, which can put them outside the gap.", "cells": "The film is modelled by 5 periodic cells, with no surface, which were chosen from 12 for a low energy and a wide gap. Each was built from chosen groups, with no dangling bond, by Wooten, Winer and Weaire's bond switching on our own rough springs, at a chosen 2.25 g/cm³, so its chemistry is assumed, and a deposited film has more defects. The learned potential PET-MAD-S 1.6 then relaxed each, with or without a brief anneal, and kept whichever of 40 or more local disturbances lowered it, and r²SCAN+rVV10 relaxed it to zero stress. This record uses 3 of them.", "check_against_measurements": "This film and charge haven't been checked. In the method's main check, which it missed, singly charged ions' barriers in SiO₂ and As₂Se₃ were about a quarter too low. Six looser comparisons were from 56% too low to 31% too high, and four disputed or doubtful measurements were missed by factors of 2 to 9.", "known_errors": "Cells' barriers scatter by a median 21% of their mean. A missed chain leaves a barrier too high, and a missed site too low. Searched twice as hard from another seed, 11 barriers under 2.8 eV moved by a mean of 7% (37% at worst). Higher ones are usually too high: 11 moved by a mean of 12% (39% at worst), mostly downwards. The RPA, at r²SCAN's structures, differed from 113 full shells' barriers by a mean of 4%, and VASP's r²SCAN from 14 barriers by 1%. In cells four times as large, 9 barriers at charge +1 moved by a mean of 1.4%, and 3 other saddles weren't found again. Real films have rarer and deeper traps, and other defects, than a few small cells do.", "film_alone": {"atoms_in_a_cell": {"Si": 40, "O": 40, "N": 18, "C": 10, "H": 14}, "density_g_per_cm3": 2.35, "r²SCAN_permittivity_at_Γ_as_a_median_of_three_cells": {"static": 4.79, "optical": 2.75}, "gap_at_Γ_eV": {"r²SCAN": 4.75, "r²SCAN+rVV10": 4.66, "PBEsol": 4.15, "HSE06": 5.63, "DD-PBE0": 7.36}}, "definitions": "A cell's barrier is the highest top on the lowest chain of hops found that takes the guest from its lowest site to a site at least 10 Å away, and counts from the lowest site. The search, in r²SCAN, pulled the guest from the low sites in many directions, ran elastic bands between some of them, converged the saddles that mattered, and relaxed to both sides of each. The other methods were run only at the first site and r²SCAN's one or two highest tops, so they can miss their own highest. It's that atom's own barrier, with no field and no other defect. The charge is the whole cell's, and the barrier has no correction for its images. The film's strain energy is that of its atoms as they stand, with the guest taken away, over the untouched film. Its lasting change compares the last site with the first, each emptied and relaxed. Two of the film's atoms count as bonded up to 0.33 Å over their covalent radii's sum, unless both are Si, Ge, B or P and they share two or more N, O or C neighbours. A bond is listed as broken or made only if their distance also changes by over 0.5 Å, and a metal's contacts with metals, Si or Ge aren't listed.", "this_charge's_mean_energy_over_the_stablest_at_mid-gap_eV": {"r²SCAN": 0.0, "HSE06": 0.0}, "mean_barrier_eV": {"r²SCAN": 3.77, "r²SCAN+rVV10": 3.76, "PBEsol": 3.8, "HSE06": 3.81, "DD-PBE0": 3.96}, "methods_spread_percent_of_r²SCAN's": 5, "methods_agree_on_the_cells'_order": false, "rates": {"about": "log₁₀ of the rate a second of such a move, from each method's mean barrier, with an assumed prefactor of 10¹³ a second, no field, and the film and the charge unchanged. An error of 0.2 eV is 1.5 powers of ten at 400 °C.", "100 °C": {"r²SCAN": -37.9, "r²SCAN+rVV10": -37.8, "PBEsol": -38.3, "HSE06": -38.5, "DD-PBE0": -40.5, "r²SCAN's_slowest_and_fastest_cells": [-45.7, -25.3]}, "400 °C": {"r²SCAN": -15.2, "r²SCAN+rVV10": -15.2, "PBEsol": -15.5, "HSE06": -15.5, "DD-PBE0": -16.6, "r²SCAN's_slowest_and_fastest_cells": [-19.5, -8.2]}}, "by_cell": {"cell 1": {"search": "8 paths that a learned potential proposed, 457 pulls (138 of them drawing together atoms of the film that had lost a bond) and 17 bands met 187 sites and 42 converged saddles, in 15,532 force calls, of which the last 7,613 gained little or nothing.", "barrier_eV": {"r²SCAN": 2.83, "r²SCAN+rVV10": 2.82, "PBEsol": 2.93, "HSE06": 2.84, "DD-PBE0": 2.97}, "r²SCAN": {"lowest_site": {"film's_bonds_changed": {"broken": {"Si–C": 1, "C–H": 1}}, "neighbours_Å": "H 1.63, C 1.86, Si 2.33, O 2.37, O 2.47", "guest's_Bader_charge_e": 0.64, "cell's_moment_μB": 1.0, "guest's_Hirshfeld_moment_μB": 0.89, "highest_filled_level": {"over_the_film's_valence_edge_eV": 2.01, "share_on_the_guest": 0.68}, "lowest_empty_level": {"over_the_film's_valence_edge_eV": 3.56, "share_on_the_guest": 0.63}, "film's_strain_energy_eV": 7.44, "atoms_within_3.6_Å_of_the_guest_xyz": "H 0.20 1.50 -0.59; C 1.19 -0.01 1.43; Si 2.00 -0.39 -1.12; O -2.27 0.54 0.45; O -0.86 -0.42 -2.28; H 1.74 0.92 1.60; O -2.06 -2.02 1.02; H -0.12 2.45 2.05; Si -3.10 -0.88 0.58; O 2.90 1.05 -1.19; O 1.74 -0.87 -2.69; Si 1.43 -1.23 2.77; Si -2.23 -1.36 -2.19; N -1.54 -2.78 -1.49; O 3.10 -1.55 -0.67; Si 0.32 -1.00 -3.41"}, "highest_top": {"distance_from_the_lowest_site_Å": 1.3, "film's_bonds_changed_since_then": {"broken": {"Si–O": 1}, "made": {"Si–C": 1, "C–H": 1}}, "neighbours_Å": "O 1.87, H 2.32, O 2.44, Si 2.44, Si 2.52", "guest's_Bader_charge_e": 0.45, "cell's_moment_μB": 3.0, "guest's_Hirshfeld_moment_μB": 2.47, "highest_filled_level": {"over_the_film's_valence_edge_eV": 1.7, "share_on_the_guest": 0.57}, "lowest_empty_level": {"over_the_film's_valence_edge_eV": 2.83, "share_on_the_guest": 0.71}, "film's_strain_energy_eV": 5.36, "atoms_within_3.6_Å_of_the_guest_xyz": "O 0.28 -0.05 -1.84; H 0.43 -0.74 2.15; O -1.77 0.28 1.65; Si -1.71 -1.50 -0.89; Si 2.40 -0.76 0.15; C 1.51 -0.49 2.01; H 1.61 0.56 2.30; Si 1.26 -1.23 -2.53; O 2.47 -1.34 -1.46; N -1.01 -3.00 -0.34; H -2.63 1.23 -1.34; O 3.18 0.74 0.10; Si -2.74 1.57 1.17; Si -2.65 -1.13 1.76; O -1.64 -2.30 2.18"}, "hops": [{"top_eV": 2.83, "neighbours_at_the_top_Å": "O 1.87, H 2.32, O 2.44, Si 2.44, Si 2.52", "next_site_eV": 0.7, "neighbours_there_Å": "H 1.65, C 1.84, O 2.34, Si 2.36, Si 2.55, C 2.73", "guest_moves_Å": 3.6, "film's_largest_move_Å": 2.6, "lesser_sites_passed": 3}, {"top_eV": 1.83, "neighbours_at_the_top_Å": "H 1.64, C 1.76, Si 2.37, Si 2.62", "next_site_eV": 0.01, "neighbours_there_Å": "C 1.86, Si 2.34, Si 2.38, N 2.49, O 2.53", "guest_moves_Å": 2.3, "film's_largest_move_Å": 2.1, "lesser_sites_passed": 2}, {"top_eV": 0.86, "neighbours_at_the_top_Å": "H 1.73, C 1.75, Si 2.37, Si 2.44, N 2.49, O 2.54", "next_site_eV": 0.01, "neighbours_there_Å": "H 1.70, C 1.74, Si 2.38, Si 2.48, O 2.49, N 2.52", "guest_moves_Å": 0.1, "film's_largest_move_Å": 2.8}, {"top_eV": 1.42, "neighbours_at_the_top_Å": "H 1.62, H 1.73, C 1.76, Si 2.36, O 2.67, N 2.70", "next_site_eV": 0.44, "neighbours_there_Å": "H 1.64, H 1.70, C 1.77, Si 2.38, N 2.54", "guest_moves_Å": 1.0, "film's_largest_move_Å": 1.7, "lesser_sites_passed": 3}, {"top_eV": 2.82, "neighbours_at_the_top_Å": "N 2.23, H 2.30, Si 2.45, O 2.47", "next_site_eV": 0.71, "neighbours_there_Å": "H 1.63, C 1.82, Si 2.32", "guest_moves_Å": 4.2, "film's_largest_move_Å": 2.3, "lesser_sites_passed": 9}, {"top_eV": 1.59, "neighbours_at_the_top_Å": "H 1.70, C 1.74, H 1.74, Si 2.37", "next_site_eV": 0.27, "neighbours_there_Å": "H 1.65, H 1.67, C 1.73, Si 2.42, O 2.47", "guest_moves_Å": 0.3, "film's_largest_move_Å": 2.6}], "film's_bonds_changed_at_the_end": {"broken": {"Si–C": 1, "C–H": 2}, "made": {"Si–C": 1, "C–H": 1}}, "lasting_change_in_the_film_eV": 0.0}}, "cell 2": {"search": "11 paths that a learned potential proposed, 509 pulls (170 of them drawing together atoms of the film that had lost a bond) and 25 bands met 260 sites and 63 converged saddles, in 23,621 force calls, of which the last 7,778 gained little or nothing.", "barrier_eV": {"r²SCAN": 4.14, "r²SCAN+rVV10": 4.16, "PBEsol": 4.68, "HSE06": 4.36, "DD-PBE0": 4.61}, "r²SCAN": {"lowest_site": {"film's_bonds_changed": {"broken": {"Si–C": 2}}, "neighbours_Å": "C 1.93, C 2.18, Si 2.24, Si 2.37, N 2.38, Si 2.43, O 2.50", "guest's_Bader_charge_e": -0.06, "cell's_moment_μB": 1.0, "guest's_Hirshfeld_moment_μB": 0.6, "highest_filled_level": {"over_the_film's_valence_edge_eV": 1.22, "share_on_the_guest": 0.54}, "lowest_empty_level": {"over_the_film's_valence_edge_eV": 2.5, "share_on_the_guest": 0.47}, "film's_strain_energy_eV": 5.04, "atoms_within_3.6_Å_of_the_guest_xyz": "C -0.38 1.80 0.58; C -1.07 -1.85 -0.43; Si -0.05 0.51 2.18; Si 2.16 0.95 -0.11; N -0.99 0.34 -2.14; Si -0.68 1.91 -1.33; O 1.52 -1.68 -1.06; Si -2.14 -0.83 -1.49; Si 0.45 -2.83 -0.63; N -3.25 0.04 -0.43; N 3.12 0.04 1.10; O 1.33 0.67 3.05; C 2.70 0.66 -1.95; Si -1.93 -2.66 0.93; Si 2.41 -0.48 2.59"}, "highest_top": {"distance_from_the_lowest_site_Å": 8.0, "film's_bonds_changed_since_then": {"broken": {"Si–C": 2, "C–H": 1}, "made": {"Si–Si": 1, "Si–C": 2}}, "neighbours_Å": "H 1.64, C 1.71", "guest's_Bader_charge_e": 0.78, "cell's_moment_μB": 1.0, "guest's_Hirshfeld_moment_μB": 1.03, "highest_filled_level": {"over_the_film's_valence_edge_eV": 2.51, "share_on_the_guest": 0.77}, "lowest_empty_level": {"over_the_film's_valence_edge_eV": 3.92, "share_on_the_guest": 0.69}, "film's_strain_energy_eV": 10.32, "atoms_within_3.6_Å_of_the_guest_xyz": "H 0.98 -1.30 0.16; C 0.66 0.34 -1.53; H 1.20 0.54 -2.46; O -2.24 1.65 -0.72; N 0.65 -0.41 2.79; O -3.51 -0.06 0.77"}, "hops": [{"top_eV": 2.28, "neighbours_at_the_top_Å": "C 1.82, N 2.15, Si 2.31, Si 2.36, Si 3.11, Si 3.15", "next_site_eV": 1.22, "neighbours_there_Å": "C 1.73, N 2.19, Si 2.30, Si 2.33, Si 2.38", "guest_moves_Å": 1.8, "film's_largest_move_Å": 1.9, "lesser_sites_passed": 4}, {"top_eV": 3.0, "neighbours_at_the_top_Å": "C 1.77, Si 2.29, Si 2.29, Si 2.36, Si 2.70, N 2.74", "next_site_eV": 1.24, "neighbours_there_Å": "C 1.86, C 2.18, Si 2.33, Si 2.34, Si 2.35, Si 2.43, O 2.73", "guest_moves_Å": 1.7, "film's_largest_move_Å": 1.1}, {"top_eV": 3.37, "neighbours_at_the_top_Å": "C 1.76, Si 2.22, Si 2.38, Si 2.46, O 2.62, C 2.64, Si 2.78", "next_site_eV": 1.22, "neighbours_there_Å": "C 1.81, Si 2.25, Si 2.31, O 2.37, N 2.42, O 2.66", "guest_moves_Å": 2.1, "film's_largest_move_Å": 1.5, "lesser_sites_passed": 2}, {"top_eV": 3.09, "neighbours_at_the_top_Å": "N 2.17, O 2.19, H 2.24, N 2.25, Si 2.28, C 2.56, Si 2.73", "next_site_eV": 0.68, "neighbours_there_Å": "C 1.85, O 2.23, Si 2.29, Si 2.33, N 2.60", "guest_moves_Å": 2.8, "film's_largest_move_Å": 2.6, "lesser_sites_passed": 7}, {"top_eV": 3.56, "neighbours_at_the_top_Å": "C 1.85, O 2.33, O 2.38, Si 2.46", "next_site_eV": 2.61, "neighbours_there_Å": "H 1.65, C 1.71, O 2.28, O 2.37, Si 2.50, O 2.72", "guest_moves_Å": 2.3, "film's_largest_move_Å": 3.2, "lesser_sites_passed": 1}, {"top_eV": 4.14, "neighbours_at_the_top_Å": "H 1.64, C 1.71", "next_site_eV": 3.47, "neighbours_there_Å": "H 1.66, C 1.72, O 2.26, N 2.35, Si 2.48", "guest_moves_Å": 3.4, "film's_largest_move_Å": 2.6, "lesser_sites_passed": 2}], "film's_bonds_changed_at_the_end": {"broken": {"Si–C": 2, "C–H": 1}, "made": {"Si–Si": 1, "Si–C": 2}}, "lasting_change_in_the_film_eV": 3.45}}, "cell 3": {"search": "10 paths that a learned potential proposed, 559 pulls (226 of them drawing together atoms of the film that had lost a bond) and 14 bands met 295 sites and 60 converged saddles, in 24,110 force calls, of which the last 7,602 gained little or nothing.", "barrier_eV": {"r²SCAN": 4.34, "r²SCAN+rVV10": 4.31, "PBEsol": 3.8, "HSE06": 4.21, "DD-PBE0": 4.3}, "r²SCAN": {"lowest_site": {"film's_bonds_changed": {"broken": {"Si–C": 2, "C–H": 1}}, "neighbours_Å": "H 1.63, C 1.72, O 2.19, Si 2.43, Si 2.48", "guest's_Bader_charge_e": 0.6, "cell's_moment_μB": 1.0, "guest's_Hirshfeld_moment_μB": 0.65, "highest_filled_level": {"over_the_film's_valence_edge_eV": 1.88, "share_on_the_guest": 0.44}, "lowest_empty_level": {"over_the_film's_valence_edge_eV": 3.34, "share_on_the_guest": 0.5}, "film's_strain_energy_eV": 9.56, "atoms_within_3.6_Å_of_the_guest_xyz": "H 1.52 0.36 0.48; C 0.12 -1.62 0.55; O -1.73 1.29 -0.37; Si 1.64 -0.69 -1.65; Si 0.01 1.36 2.07; H 0.10 -2.66 0.86; Si -2.96 0.48 -1.16; O -1.49 2.13 2.09; O 0.80 2.77 1.72; O 3.11 -0.95 -0.93; O -3.36 -0.60 -0.02; N 2.08 0.61 -2.76; Si -2.45 2.38 0.83; O 1.29 -1.97 -2.63"}, "highest_top": {"distance_from_the_lowest_site_Å": 9.2, "film's_bonds_changed_since_then": {"broken": {"Si–N": 1}, "made": {"Si–C": 2, "C–H": 1}}, "neighbours_Å": "H 1.96, N 2.03, N 2.17, Si 2.24, Si 2.42, C 2.62", "guest's_Bader_charge_e": -0.02, "cell's_moment_μB": 1.0, "guest's_Hirshfeld_moment_μB": 0.66, "highest_filled_level": {"over_the_film's_valence_edge_eV": 2.14, "share_on_the_guest": 0.5}, "lowest_empty_level": {"over_the_film's_valence_edge_eV": 3.33, "share_on_the_guest": 0.53}, "film's_strain_energy_eV": 4.16, "atoms_within_3.6_Å_of_the_guest_xyz": "H 0.78 -1.59 -0.83; N -0.97 0.78 1.60; N -0.07 0.56 -2.09; Si -1.67 0.90 -1.20; Si 1.43 1.29 -1.47; Si 0.28 1.90 1.67; C 0.72 2.53 -0.03; C 0.41 -2.61 -0.45; Si -1.29 -0.59 2.55; O -1.73 -1.88 1.53; N 1.78 1.13 2.10; Si -1.45 -2.77 0.14; O -1.97 2.47 -0.85; N 2.86 0.22 -1.66; Si 0.16 -0.60 -3.31; O 0.19 -0.86 3.27; H 0.30 -3.06 -1.45"}, "hops": [{"top_eV": 3.36, "neighbours_at_the_top_Å": "H 1.79, O 1.89, Si 2.40", "next_site_eV": 2.14, "neighbours_there_Å": "H 1.62, O 1.89, N 2.03, Si 2.45", "guest_moves_Å": 2.7, "film's_largest_move_Å": 2.6, "lesser_sites_passed": 6}, {"top_eV": 3.17, "neighbours_at_the_top_Å": "H 1.62, N 1.93, H 2.24", "next_site_eV": 1.45, "neighbours_there_Å": "H 1.60, N 1.85, N 2.09, O 2.39, N 2.42, Si 2.45", "guest_moves_Å": 5.1, "film's_largest_move_Å": 4.3, "lesser_sites_passed": 5}, {"top_eV": 3.97, "neighbours_at_the_top_Å": "C 1.80, N 1.95, Si 2.25, Si 2.30, Si 2.53", "next_site_eV": 2.36, "neighbours_there_Å": "N 2.00, C 2.13, N 2.19, Si 2.23, N 2.80", "guest_moves_Å": 2.1, "film's_largest_move_Å": 2.1, "lesser_sites_passed": 4}, {"top_eV": 4.34, "neighbours_at_the_top_Å": "H 1.96, N 2.03, N 2.17, Si 2.24, Si 2.42, C 2.62", "next_site_eV": 1.62, "neighbours_there_Å": "O 1.99, N 2.15, Si 2.27, C 2.29, Si 2.34, N 2.60", "guest_moves_Å": 2.9, "film's_largest_move_Å": 1.6, "lesser_sites_passed": 2}, {"top_eV": 3.3, "neighbours_at_the_top_Å": "O 1.91, Si 2.17, C 2.22, O 2.49", "next_site_eV": 2.28, "neighbours_there_Å": "O 1.90, C 2.06, Si 2.15", "guest_moves_Å": 2.0, "film's_largest_move_Å": 2.2, "lesser_sites_passed": 1}, {"top_eV": 3.62, "neighbours_at_the_top_Å": "O 1.86, Si 2.32", "next_site_eV": 2.89, "neighbours_there_Å": "O 1.90, Si 2.29, N 2.36", "guest_moves_Å": 2.1, "film's_largest_move_Å": 3.0, "lesser_sites_passed": 1}], "film's_bonds_changed_at_the_end": {"broken": {"Si–O": 1}, "made": {"Si–C": 2, "C–H": 1}}, "lasting_change_in_the_film_eV": 0.0}}}, "doubts": ["Some of these results are doubtful; see the notes after them."], "notes_on_the_results": {"doubts": ["At the highest top in cell 1, the state in r²SCAN, r²SCAN+rVV10, HSE06 and DD-PBE0 has a moment of about 3 μB, but the structure was found with 1.", "In cell 1 the single points put the barrier far from the search's own, so an electronic state probably differs.", "In cell 2 the guest leaves the film damaged, so a lower way probably exists, which may be a collective one."]}, "run_times": ["further relaxations at one charge, in r²SCAN at the searches' cutoff, in our DFT code, 3 runs (123 atoms): 179 to 212 s each on one H100.", "a stretch of the search for hops, in r²SCAN at the searches' cutoff, in our DFT code, 8 runs (123 atoms): 1,262 to 4,292 s each on one H100.", "searches for saddles and their ends with a learned potential, and not DFT, 6 runs (123 atoms): 435 to 784 s each on one shared H100.", "saddles from proposed paths, in r²SCAN at the searches' cutoff, in our DFT code, 3 runs (123 atoms): 655 to 812 s each on one H100.", "bands that could complete a lower chain, in r²SCAN at the searches' cutoff, in our DFT code, 4 runs (123 atoms): 77 to 269 s each on one H100.", "single points in r²SCAN, with the search for lower states, in our DFT code, 10 runs (122 to 123 atoms): 56 to 1,319 s each on 8 vCPUs (AMD EPYC 9755).", "single points in r²SCAN, then r²SCAN+rVV10, then PBEsol, with the search for lower states, in our DFT code, 7 runs (123 atoms): 208 to 594 s each on 8 vCPUs (AMD EPYC 9755).", "single points in HSE06, then DD-PBE0, with the search for lower states, in our DFT code, 7 runs (123 atoms): 26 to 63 s each on one H100.", "relaxations of the film with the guest taken out, in r²SCAN at the searches' cutoff, in our DFT code, 3 runs (122 atoms): 443 to 647 s each on 4 vCPUs (AMD EPYC 9755)."]}